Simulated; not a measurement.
{"formula": "CsHoS2", "space_group": "R-3m", "property": "refractive index and optical absorption", "method": {"name": "r²SCAN+rVV10 by independent particles, moved to HSE06's gap, without excitons, local fields, phonons or spin–orbit coupling", "program": "our DFT code"}, "notes": ["The 4f electrons of Ho are held in the core, so every transition from or to them is missing, and the real crystal can absorb light below these onsets.", "The onsets share the error of HSE06's gap. In our tests on six semiconductors with 4f electrons in the core, HSE06's gap was narrower than the measured one, mostly an edge of absorption, by 0.35 eV on average and by up to 0.6.", "Coordinates of k are in the reciprocal axes of the conventional cell.", "The remaining notes are on the crystal's structure and ground state.", "Ho is calculated as trivalent, with its 4f electrons held in the core, so their moment and levels are left out. Its PAW file is pslibrary's, regenerated with an added f projector that was set by agreement with VASP.", "The gap in r²SCAN+rVV10 is usually too narrow, but the 4f levels that are left out, above all Pr's and Tb's, can really lie inside a wide gap, and make the real one narrower still."], "structure": {"cell": {"a": 4.032, "c": 24.042}, "sites": [["Cs", "3a", 0, 0, 0], ["Ho", "3b", 0, 0, 0.5], ["S", "6c", 0, 0, 0.2274]], "relaxed_in": "r²SCAN+rVV10", "starting_structure": "a calculated one from the Materials Project"}, "values": {"refractive_index_at_long_wavelengths": 2.17, "electronic_permittivity": 4.73, "refractive_index_at_589_nm": 2.27, "refractive_index_at_589_nm_by_polarisation": {"across c": 2.29, "along c": 2.23}, "birefringence_at_long_wavelengths": 0.051, "birefringence_at_589_nm": 0.064, "abbe_number": 16, "onset_of_direct_absorption_at_1_per_μm_eV": 3.65, "onset_above_band_gap_eV": 0.66, "onset_of_direct_absorption_at_10_per_μm_eV": 3.81, "direct_absorption_at_589_nm_per_μm": 0, "efficiency_of_an_ideal_solar_cell_0.5_μm_thick_by_direct_absorption_percent": 0.5}, "ground_state": {"method": "r²SCAN+rVV10", "program": "our DFT code", "energy_above_hull_meV_per_atom": 0, "magnetic_order_without_4f_moments": "none"}, "notes_on_the_results": {"notes": ["Every transition is moved up by 0.65 eV, which makes the least direct gap 3.65 eV, as in HSE06. The band gap in HSE06 is 2.99 eV, and without phonons nothing is absorbed between the two.", "The transition across r²SCAN+rVV10's least direct gap, at the zone-boundary point k = (0, 0.5, 1), is allowed: its Kane energy 2|p|²/m is 1.30 eV, as a mean over polarisations (0.52 across c and 2.8 along c). Another strong transition lies only 0.08 eV higher, and isn't counted.", "The polarisations' onsets lie close together: their spread, from where one reaches 1 per μm to where all do, is 0.02 eV.", "Up to 11 eV, the mean ε₂, smoothed, has peaks of 4.8 at 4.8 eV and 8.2 at 7.9 eV.", "Sunlight (AM1.5G) offers 1.9 mA/cm² above the band gap of 2.99 eV, of which a film 500 nm thick on a mirror, with no reflection at its front, absorbs 0.2 by direct transitions. With only the radiative loss of a perfect absorber with that gap, a film's efficiency would be 0.5%. With so indirect a gap a real film also absorbs with a phonon's help, as silicon does, and could be far more efficient."], "on_the_method": {"known_error": "We have no test with 4f electrons held in the core, and in our tests on 54 other crystals with direct gaps over 1.2 eV, it missed the refractive index measured below the gap by 3% on average."}}, "run_times": {"this_property": ["Our DFT code, HSE06 single point with band energies (4 atoms, 100 k-points, bands at 1 k-point): 18 s on 16 vCPUs (AMD EPYC).", "Our DFT code, r²SCAN+rVV10 single point with independent-particle optics, 2 runs (4 atoms, 196 k-points): 9 s (1 k-point for the optics, 15 empty bands) and 42 s (26 empty bands) on 4 vCPUs (AMD EPYC).", "Together these used 8.2 vCPU-minutes."]}}